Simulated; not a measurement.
{"formula": "Mg2Pb", "space_group": "Fm-3m", "property": "a U for most anions' p and metals' d shells, and the gap", "method": {"name": "ACBN0, starting from the crystal as relaxed in r²SCAN", "program": "Octopus 16.4; Quantum ESPRESSO 7.5", "run_in": "PBEsol+U by ACBN0", "as_run": ["Octopus calculated a U, less its J, for each shell below, from its own orbitals and occupations by ACBN0, self-consistently in PBEsol, without spin or spin–orbit coupling and with no atom moved."], "by_quantity": ["band gap: PBEsol with ACBN0's U's; with no U on a p shell"], "in_general": "ACBN0 gives most anions' p shells and most metals' filled or filling d shells a U, from their Hartree–Fock energy, self-consistently in PBEsol without spin–orbit coupling. Its orbitals aren't orthogonalised, which can change gaps by 1 eV. A magnet starts from its ground state's order, and its orbitals' states aren't searched. On 67 crystals, four magnetic, our tests missed measured gaps by 0.5 eV on average, and by up to 2.4. Octopus calculates the U's and the bands, and Quantum ESPRESSO checks the gap with the same U's. Our own scripts read the gaps from them."}, "notes": ["Octopus calculated a U, less its J, for each shell below, from its own orbitals and occupations by ACBN0, self-consistently in PBEsol, without spin or spin–orbit coupling and with no atom moved.", "The band edges were sought on the k-mesh, and at the ground state's own edges and nearest valleys.", "No p shell gets a U in this crystal, so a gap between s and p bands stays about as narrow as in plain PBEsol."], "caution": "Some of these results are doubtful; see the notes after them.", "structure": {"cell": {"a": 6.828}, "sites": [["Mg", "8c", 0.25, 0.25, 0.25], ["Pb", "4a", 0, 0, 0]], "relaxed_in": "r²SCAN", "starting_structure": "a measured one from the Crystallography Open Database"}, "values": {"band_gap_by_ACBN0_in_eV": "0 (with no U on a p shell)", "mean_U_of_the_most_electronegative_anion's_p_shell_by_ACBN0_in_eV": null}, "notes_on_the_results": {"notes": ["Warning: the run was set up for an insulator, so the U's of this metallic state are not settled.", "Hubbard U: Pb 5d 14.70 eV. No other shell gets one. A state counts towards a U by its share on that shell, so the U is smaller, often by half, where the shell's band mixes with another.", "Band gap: those U's give none (Quantum ESPRESSO, which checks it, gives none). In plain PBEsol, on the same structure, there is no gap."], "on_the_method": {"caveats": ["Warning: the run was set up for an insulator, so the U's of this metallic state are not settled."]}}, "run_times": {"this_calculation": ["Octopus, PBEsol ACBN0 self-consistent DFT+U ground state with a second run without U (3 atoms, 4×4×4 k-mesh, 30×30×30 real-space grid): 2.3 min on 16 vCPUs (AMD EPYC)."]}}